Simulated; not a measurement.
{"formula": "Au4Ga3", "space_group": "I4/mmm", "property": "plasma frequency and Fermi velocity", "method": {"name": "r²SCAN", "program": "The DFT code and BoltzTraP2 26.3.1", "known_error": "In our tests on 28 metals, its plasma frequencies missed the measured ones by 13% in the median and were mostly too high, most of all in the magnets Fe and FeSn, at 1.7 and 2.6 times the measured."}, "notes": ["BoltzTraP2 interpolated the bands from 1183 irreducible k-points. The sums over the Fermi surface are at 300 K, without spin–orbit coupling. The plasma frequency is Drude's, unscreened. All electrons are taken to have one mean free path λ, which isn't calculated. Correlations that make electrons heavier are left out."], "structure": {"cell": {"a": 3.611, "c": 18.641}, "sites": [["Au", "4e", 0, 0, 0.1541], ["Au", "4e", 0, 0, 0.4279], ["Ga", "2a", 0, 0, 0], ["Ga", "4e", 0, 0, 0.292]], "relaxed_in": "r²SCAN", "starting_structure": "a calculated one from the Alexandria database"}, "values": {"plasma_frequency_eV": 5.76, "rms_fermi_velocity_1e5_m_per_s": 10.2, "resistivity_times_mean_free_path_1e-16_ohm_m2": 16.1, "lowest_plasma_frequency_eV": 3.93, "highest_plasma_frequency_eV": 6.49, "resistivity_times_mean_free_path_along_best_axis_1e-16_ohm_m2": 13.0, "resistivity_times_mean_free_path_along_worst_axis_1e-16_ohm_m2": 31.0}, "ground_state": {"method": "r²SCAN", "program": "dft", "energy_above_hull_meV_per_atom": 59, "magnetic_order": "none"}, "notes_on_the_results": {"notes": ["The plasma frequency is 6.49 eV in the ab plane and 3.93 along c, with a root mean square of 5.76. On their own k-mesh, these sums have 0.21 states per eV and atom at the Fermi level.", "The resistivity times λ is 13.0 × 10⁻¹⁶ Ω m² in the ab plane and 31.0 along c, with a harmonic mean of 16.1."]}, "run_times": {"this_property": ["r²SCAN single point with band energies, 2 runs (7 atoms, 512 k-points): 14 s (bands at 72 k-points) and 20 s (bands at 180 k-points) on 4 vCPUs (AMD EPYC).", "r²SCAN single point with band energies, 5 runs (7 atoms, 512 k-points): from 11 s (bands at 320 k-points) to 18 s (bands at 1,183 k-points) on 16 vCPUs (AMD EPYC), summing to 67 s.", "BoltzTraP2, band interpolation and Boltzmann transport, 4 runs (7 atoms, 5 bands): from 9 s (72 irreducible k-points) to 22 s (1,183 irreducible k-points) on 4 vCPUs (AMD EPYC), summing to 58 s.", "Together these used 24 vCPU-minutes."]}}